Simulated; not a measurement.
{"formula": "Sc8Ni2In", "space_group": "C2/m", "property": "orbital make-up of the electronic states", "method": {"name": "r²SCAN, with Löwdin's projections of the states", "program": "our DFT code", "known_error": "In our tests on 61 crystals, our DFT code and VASP agreed within 0.05 eV on a centre and 1 point on a share nine times in ten, but another choice of orbitals often changes a share by 10 to 60% of itself, and typically moves a centre by 0.1 eV, or by 0.3 for an early metal's d and 0.7 for a metal's p."}, "notes": ["Our DFT code projects the states on free atoms' orbitals, made orthogonal by Löwdin's method, and our own script averages over energy, so counts and shares are approximate.", "A shell's centre is the mean energy of the middle 80% of its filled states, over all its element's atoms, and its marks are the means around their 10% and 90% points. Its count includes its share of the bonds, so a formally empty shell has one too.", "Energies are from the Fermi level, and states are counted down to −12 eV, or −17 for Sc 3d, In 5s and In 5p. A shell may have gaps between its marks, so its centre is a mean and needn't be a level. Weight in a distant band can pull a mark far out, and the centre too.", "Densities of states are of both spins, and are converged to about 5%, except beside narrow peaks and in dips. Those at the Fermi level are averaged over about 0.1 eV, so beside a steep edge they take in its tail.", "The rest of the states lies in shells that aren't named, such as most elements' outer s, or in no orbital, as between the atoms. Most metals' empty p shells aren't projected on, so their neighbours' counts and shares take in part of that weight.", "The d shell of Sc is wide enough to take in part of the neighbours' states, so its weight in the filled states and at the Fermi level can be too high.", "These states are calculated without spin–orbit coupling, which would split In 5p.", "The remaining notes are on the crystal's structure and ground state.", "r²SCAN can give a metal moments that are too large, or that the real one lacks, and can choose the wrong order."], "structure": {"cell": {"a": 16.496, "b": 3.337, "c": 8.755, "beta": 99.79}, "sites": [["Sc", "4i", 0.1615, 0, 0.5161], ["Sc", "4i", 0.1763, 0, 0.8935], ["Sc", "4i", 0.3574, 0, 0.8077], ["Sc", "4i", 0.4722, 0, 0.3155], ["Ni", "4i", 0.2619, 0, 0.2772], ["In", "2a", 0, 0, 0]], "relaxed_in": "r²SCAN", "starting_structure": "a calculated one from the Alexandria database"}, "values": {"filled_shells": {"Sc 3d": {"electrons_per_atom": 1.9, "centre_eV": -1.32, "lower_mark_eV": -3.0, "upper_mark_eV": -0.2}, "Ni 3d": {"electrons_per_atom": 8.8, "centre_eV": -2.41, "lower_mark_eV": -2.9, "upper_mark_eV": -1.7}, "In 5s": {"electrons_per_atom": 1.3, "centre_eV": -5.7, "lower_mark_eV": -7.2, "upper_mark_eV": -2.7}, "In 5p": {"electrons_per_atom": 2.8, "centre_eV": -2.06, "lower_mark_eV": -4.7, "upper_mark_eV": -0.6}}, "states_at_the_fermi_level_per_eV_per_atom": 0.74, "mean_states_per_eV_per_atom_in_ranges_from_the_fermi_level": {"−1.5 to 0 eV": 0.85, "−0.3 to 0 eV": 0.73, "0 to 0.3 eV": 0.88, "0 to 1.5 eV": 1.25}, "shares_at_the_fermi_level_percent": {"Sc 3d": 76, "Ni 3d": 6, "In 5p": 3, "the rest": 15}, "states_at_the_fermi_level_per_eV_per_atom_of_its_element": {"Sc 3d": 0.78, "Ni 3d": 0.23, "In 5s": 0.023, "In 5p": 0.23}}, "ground_state": {"method": "r²SCAN", "program": "our DFT code", "energy_above_hull_meV_per_atom": 61, "magnetic_order": "antiferromagnetic"}, "notes_on_the_results": {"notes": ["Within 1.5 eV of the Fermi level the density of states, per eV and atom and averaged over about 0.1 eV, is highest (1.73) at the upper end of that range. Within 1.5 eV of the Fermi level it is lowest (0.63) at −1.25 eV."]}, "run_times": {"this_property": ["Our DFT code, r²SCAN single point with density of states (22 atoms, 363 k-points, 1,600-point k-mesh for the density of states, spin-polarised): 33 min on 16 vCPUs (Intel Xeon)."]}}